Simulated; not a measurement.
{"formula": "MgIr2In2", "space_group": "Immm", "property": "electric field gradients and quadrupole couplings", "method": {"name": "r²SCAN", "program": "dft", "known_error": "These runs use's own PAW data, which differ from the ground state's."}, "notes": ["The gradients are for atoms at rest. Vzz is the tensor's principal value of largest size. A coupling is the size of eQVzz/h, for the isotope's tabulated quadrupole moment Q (Stone, IAEA, INDC(NDS)-0833, 2021).", "Spin–orbit coupling is left out, which can move the gradients at and beside Ir and In. In our tests it moved some heavy elements' by next to nothing, and Bi's in Bi₂Se₃ by over half."], "caution": "Some of these results are doubtful; see the notes after them.", "structure": {"cell": {"a": 4.196, "b": 5.787, "c": 7.469}, "sites": [["Mg", "2a", 0, 0, 0], ["Ir", "4h", 0, 0.224, 0.5], ["In", "4j", 0.5, 0, 0.2987]], "relaxed_in": "r²SCAN", "starting_structure": "a calculated one from the Alexandria database"}, "values": {"sites": {"Mg": {"Vzz_1e21_V_per_m2": 4.24, "asymmetry": 0.78, "isotope": "25Mg", "quadrupole_coupling_size_MHz": 20.4, "highest_NQR_line_MHz": 5.59}, "Ir": {"Vzz_1e21_V_per_m2": -27.6, "asymmetry": 0.22, "Vzz_axis": "along b (towards a neighbouring Ir)", "isotope": "191Ir", "quadrupole_coupling_size_MHz": 545, "highest_NQR_line_MHz": 275}, "In": {"Vzz_1e21_V_per_m2": -10.1, "asymmetry": 0.18, "isotope": "115In", "quadrupole_coupling_size_MHz": 188, "highest_NQR_line_MHz": 31.2}}}, "ground_state": {"method": "r²SCAN", "program": "dft", "energy_above_hull_meV_per_atom": 27, "magnetic_order": "none"}, "notes_on_the_results": {"notes": ["By Löwdin's projections in the DFT code, Ir's d orbitals hold 8.33 electrons, and dxy + dx²−y² − (dxz + dyz)/2 − dz² is +0.18, with z along the axis of Vzz. These counts move charge from anions to cations, so they compare only between sites with like neighbours, and to about 0.03 electron. A positive imbalance makes Vzz more positive, but uneven p orbitals, which aren't counted, often outweigh it.", "The gradient at Ir is less sure than the known error says.", "At Mg and In, a coarser mesh of k-points may change the gradient by up to a quarter, or by 0.04 × 10²¹ V/m² where it is small."]}, "run_times": {"this_property": ["r²SCAN single point with electric field gradients (5 atoms, 4,800 k-points): 57 s on 4 vCPUs (Intel Xeon).", "r²SCAN single point with electric field gradients on a coarser k-mesh as a check (5 atoms, 2,025 k-points): 40 s on 4 vCPUs (Intel Xeon).", "r²SCAN single point (5 atoms, 1,152 k-points): 24 s on 4 vCPUs (AMD EPYC).", "Together these used 8.1 vCPU-minutes."]}}